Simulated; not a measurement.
{"formula": "GeS", "space_group": "Imm2", "property": "phonon spectrum", "method": {"name": "harmonic phonons by finite displacements in r²SCAN+rVV10", "program": "Our DFT code for the forces and phonopy 4.13 for the interpolation, with our own scripts for the force constants and sums", "known_error": "In our tests of r²SCAN, 11 of 136 crystals with a measured structure had an imaginary mode, and in 7 crystals whose lowest mode was at 20i to 73i cm⁻¹, VASP's lay within 9 cm⁻¹ of it."}, "notes": ["The force constants are from frozen waves at 5 distinct wavevectors, on a superlattice that is at least 7 Å across.", "The LO–TO splitting is from Born charges and ε∞ found by perturbation theory in our DFT code with r²SCAN.", "The optical frequencies at Γ are without the shift of the longitudinal modes.", "The zone's boundary is listed only where a wave doubles the cell.", "A negative frequency is an imaginary one.", "Wavevectors q are in the reciprocal axes of the conventional cell. After ≡ comes the shortest equivalent one."], "caution": "Some of these results are doubtful; see the notes after them.", "values": {"has_imaginary_modes": true, "most_imaginary_frequency_cm-1": -33, "most_imaginary_at": "q = (0, 0, 1) ≡ (0, 1, 0)", "highest_frequency_cm-1": 341, "optical_frequencies_at_gamma_cm-1": [95, 114, 119, 224, 245, 245, 279, 286, 309], "highest_longitudinal_frequency_at_gamma_cm-1": 339, "frequencies_at_zone_boundary_cm-1": {"q = (0, 0, 1) ≡ (0, 1, 0)": [-33, -26, 56, 75, 97, 125, 219, 222, 248, 272, 295, 341], "q = (0, 1/2, 1/2)": [49, 63, 76, 79, 119, 126, 242, 242, 255, 263, 316, 336], "q = (1/2, 0, 1/2)": [57, 73, 79, 93, 132, 142, 228, 234, 250, 273, 278, 292], "q = (1/2, 1/2, 0)": [71, 83, 119, 123, 136, 137, 242, 246, 263, 263, 298, 312]}, "dispersion_cm-1": {"(ζ, 0, 0)": {"ζ = 0": [0, 0, 0, 95, 114, 119, 245, 245, 279, 286, 300, 309], "ζ = 1/4*": [52, 55, 101, 109, 116, 134, 241, 256, 263, 276, 303, 306], "ζ = 1/2*": [71, 84, 118, 125, 134, 138, 243, 246, 262, 264, 303, 306], "ζ = 3/4*": [-30, 70, 88, 100, 114, 136, 226, 253, 255, 282, 288, 320], "ζ = 5/6*": [-43, 62, 69, 78, 113, 125, 222, 249, 254, 277, 288, 329], "ζ = 1": [-33, -26, 56, 75, 97, 125, 219, 222, 248, 272, 295, 341]}, "(0, ζ, 0)": {"ζ = 0": [0, 0, 0, 95, 114, 119, 224, 245, 245, 279, 289, 337], "ζ = 1/4*": [-15, -10, 22, 95, 110, 120, 223, 241, 246, 278, 290, 338], "ζ = 1/2*": [-24, -19, 38, 96, 98, 122, 221, 233, 247, 275, 292, 339], "ζ = 3/4*": [-31, -24, 51, 83, 96, 124, 220, 225, 248, 272, 294, 341], "ζ = 1": [-33, -26, 56, 75, 97, 125, 219, 222, 248, 272, 295, 341]}, "(0, 0, ζ)": {"ζ = 0": [0, 0, 0, 95, 117, 119, 224, 245, 246, 286, 309, 339], "ζ = 1/4*": [37, 44, 48, 91, 115, 125, 230, 246, 250, 276, 318, 333], "ζ = 1/2*": [48, 64, 76, 79, 121, 123, 242, 242, 258, 260, 322, 330], "ζ = 3/4*": [14, 42, 63, 92, 93, 127, 228, 236, 248, 279, 301, 338], "ζ = 1": [-33, -26, 56, 75, 97, 125, 219, 222, 248, 272, 295, 341]}}, "density_of_states": {"bin_width_cm-1": 20, "percent_of_modes": [1, 3, 5, 8, 9, 8, 9, 4, 0, 0, 0, 7, 18, 8, 9, 6, 3, 0], "percent_imaginary": 1.9}, "mean_frequency_cm-1": null, "zero_point_energy_meV_per_atom": null, "vibrational_entropy_J_per_K_mol_atoms": null, "isochoric_heat_capacity_J_per_K_mol_atoms": null}, "structure": {"cell": {"a": 3.564, "b": 12.023, "c": 4.46}, "sites": [["Ge", "4d", 0, 0.1433, 0], ["S", "4d", 0, 0.3379, 0.136]], "relaxed_in": "r²SCAN+rVV10", "starting_structure": "a calculated one from the Alexandria database"}, "ground_state": {"method": "r²SCAN+rVV10", "program": "our DFT code", "energy_above_hull_meV_per_atom": 80, "magnetic_order": "none"}, "notes_on_the_results": {"notes": ["There are imaginary modes at 1 of the 5 wavevectors that were calculated. The lowest calculated mode is 33i cm⁻¹ at the zone-boundary point q = (0, 0, 1) ≡ (0, 1, 0). It has 70% of its kinetic energy on Ge and 30% on S, and moves the atoms mostly along c. So the crystal would distort at 0 K, unless zero-point motion prevents it. Heat can make such a structure stable, which harmonic phonons can't show. The interpolation between the waves goes down to 43i cm⁻¹, which may be its own error.", "The sums over the modes don't count as values, since they need every mode to be real. With every imaginary mode, which is 1.9% of all, taken as a real one of the same size, the sums over the zone give a mean frequency of 180 cm⁻¹, a zero-point energy of 33.4 meV per atom, and at 298 K an entropy of 34.6 and a heat capacity of 23.1 J/(K·mol of atoms). The lowest gap in the spectrum runs from 147 to 219 cm⁻¹.", "The dispersion's lines are in the reciprocal axes of the conventional cell, and run from Γ up to the wave that doubles the primitive cell. A point with * is interpolated, which is least sure for the lowest branches, and can make a real mode imaginary. At ζ = 0 the longitudinal modes have their shift for that direction. On a superlattice under 10 Å across, a low mode with * can be off by half or more, as one was in our test of HfVGe. A mode with * that lies below the lowest calculated one may be the interpolation's own error. Here the interpolation may well make the lowest modes too soft.", "The remaining notes are on the crystal's structure and ground state.", "Another structure of this formula, a measured one (COD 2107064) in space group Pnma, lies 60 meV per atom below the crystal.", "In r²SCAN+rVV10, a gap as narrow as this crystal's is often half the real one, or less."]}, "run_times": {"this_property": ["Our DFT code, r²SCAN+rVV10 single point (4 atoms, 576 k-points): 17 s on 4 vCPUs (Intel Xeon).", "Our DFT code, r²SCAN+rVV10 single point, 32 runs: from 4 s (4 atoms, 576 k-points) to 31 s (8 atoms, 288 k-points) on 16 vCPUs, summing to 6.2 min.", "Our DFT code, r²SCAN DFPT permittivity and Born charges with their ground state (4 atoms, 240 k-points, further k-points of its own for the field's response): 60 s on 4 vCPUs (Intel Xeon).", "phonopy, phonon spectrum and thermal properties from given force constants (4 atoms): 2 s on 4 vCPUs (AMD EPYC).", "phonopy, phonon density of states from given force constants (4 atoms): 2 s on 4 vCPUs (AMD EPYC).", "phonopy, phonon dispersion from given force constants (4 atoms): 2 s on 4 vCPUs (AMD EPYC).", "Together these used 1.8 vCPU-hours."]}}